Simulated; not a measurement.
{"formula": "Ti3Sb", "space_group": "Cmcm", "property": "relaxed structure and formation energy", "method": {"name": "r²SCAN", "program": "dft", "known_error": "On compounds other than oxides and halides in our tests, it missed measured formation enthalpies by 0.06 eV per atom and volumes by 1.6% on average. Its competing phases and elements may have used any of our builds. Put on one zero, their energies agreed within 0.13 meV per atom in nine of ten, but about one magnetic run in fifty ended in another state."}, "notes": ["A learned potential took the relaxation's first steps, and DFT finished it. No distortion of lower symmetry was looked for, except any that an order of spins or orbitals brings, so the crystal may be unstable against one.", "The values with spin–orbit coupling rest on a further run, with no atom moved and the spins started along c. All the others leave it out.", "The hull is built from a list of measured and predicted phases of these elements, in the same method. Most of those were relaxed by a learned potential and then loosely by DFT, which in a few left the potential's cell as it was.", "In our tests the cohesive energies of 22 transition metals missed by 0.4 eV per atom on average, and a compound carries its elements' errors in proportion.", "The states at the Fermi level are averaged over about 0.1 eV.", "A label such as Ti1 counts that element's sites, in the structure's order.", "The formation energy is relative to ω-Ti (lower in r²SCAN than its usual form) and rhombohedral Sb.", "r²SCAN can give a metal moments that are too large, or that the real one lacks, and can choose the wrong order."], "caution": "Some of these results are doubtful; see the notes after them.", "values": {"formation_energy_eV_per_atom": -0.423, "energy_above_hull_meV_per_atom": 20, "cohesive_energy_eV_per_atom": 4.57, "band_gap_eV": 0.0, "states_at_fermi_level_per_eV_per_atom": 0.65, "unenhanced_sommerfeld_coefficient_mJ_per_K2_per_mol_of_atoms": 1.52, "density_g_per_cm3": 6.21, "volume_Å3_per_atom": 17.73, "magnetic_order": "antiferromagnetic", "kind_of_order_is_decided_in_this_method": true, "net_moment_μB_per_formula_unit": 0.0, "formation_energy_with_spin_orbit_eV_per_atom": -0.422, "band_gap_with_spin_orbit_eV": 0.0, "states_at_fermi_level_with_spin_orbit_per_eV_per_atom": 0.65, "dimensions_of_bonding": 3, "is_polar": false, "nearest_neighbours_Å": {"Ti–Ti": 2.73, "Ti–Sb": 2.82}, "neighbours": {"Ti1": "10 Ti (8 at 2.73 to 3.03 and 2 at 3.48 Å) and 4 Sb (2 at 3.07 and 2 at 3.10 Å)", "Ti2": "8 Ti at 2.73 to 3.26 Å and 4 Sb (1 at 2.82, 2 at 2.87 and 1 at 2.94 Å) [anticuboctahedron]", "Sb": "12 Ti at 2.82 to 3.10 Å [anticuboctahedron]"}, "lowest_mixture_of_other_formulas": [{"formula": "Ti2Sb", "space_group": "Cmce", "share_of_atoms": 0.75, "formation_energy_eV_per_atom": -0.551, "structure_is_from": "our own calculations"}, {"formula": "Ti", "share_of_atoms": 0.25}], "energy_above_that_mixture_meV_per_atom": -10}, "measured": ["Measured on Ti3Sb (A15, Pm-3n): band gap 0 eV (a metal, no gap).", "Measured on Ti3Sb (phase not stated): band gap 0 eV (a metal, no gap).", "Measured on Ti3Sb (Pm-3n): band gap 0 eV (a metal, no gap).", "Measured on Ti3Sb (Pm-3n): volume 17.76 Å³/atom (diffraction)."], "structure": {"cell": {"a": 6.167, "b": 9.71, "c": 4.737}, "sites": [["Ti", "4c", 0, 0.1313, 0.25], ["Ti", "8g", 0.2359, 0.4053, 0.25], ["Sb", "4c", 0, 0.6681, 0.25]], "relaxed_in": "r²SCAN", "before_relaxation": {"source": "a calculated one from the Open Quantum Materials Database", "space_group": "Cmcm", "cell": {"a": 6.157, "b": 9.658, "c": 4.73}, "sites": [["Ti", "4c", 0, 0.1301, 0.25], ["Ti", "8g", 0.2358, 0.4059, 0.25], ["Sb", "4c", 0, 0.6688, 0.25]]}}, "notes_on_the_results": {"notes": ["The crystal lies 20 meV per atom above another structure of this formula, a measured one (COD 1531827) in space group Pm-3n. That structure has a formation energy of −0.444 eV per atom and 17.8 Å³ per atom, and is listed with 8 atoms in its primitive cell. On its own mesh of k-points, that structure's gap is zero in r²SCAN (a full calculation may find another magnetic order, and a gap that differs by about 1 eV).", "In its magnetic order, a distortion strains the crystal by up to 1.2% and shifts atoms by up to 0.04 Å, which is averaged out in the structure that is given."]}, "run_times": {"relaxation_and_ground_state": ["The learned potential PET-MAD, first guess at the structure, which DFT may not use (8 atoms): 8 s on 4 vCPUs (AMD EPYC).", "r²SCAN single point, 7 runs (8 atoms): from 10 s (72 k-points, spin-polarised) to 20 s (360 k-points, spin-polarised, light settings) on 4 vCPUs (Intel Xeon), summing to 1.9 min.", "r²SCAN single point, 9 runs (spin-polarised): from 14 s (16 atoms, 168 k-points, light settings) to 2.2 min (32 atoms, 90 k-points, light settings) on 16 vCPUs (Intel Xeon), summing to 4.7 min.", "r²SCAN relaxation, 3 runs (spin-polarised): from 13 s (8 atoms, 256 k-points, 6 steps) to 42 s (16 atoms, 144 k-points, 8 steps) on 16 vCPUs (Intel Xeon), summing to 70 s.", "r²SCAN single point (8 atoms, 336 k-points, spin-polarised, light settings): 5.2 min on 4 vCPUs (Intel Xeon).", "r²SCAN single point, 3 runs (16 atoms, spin-polarised, light settings): from 65 s (180 k-points) to 2.5 min (192 k-points) on 16 vCPUs (Intel Xeon), summing to 6.0 min.", "r²SCAN single point with band energies (16 atoms, 336 k-points, bands at 243 k-points, spin-polarised): 85 s on 16 vCPUs (Intel Xeon).", "r²SCAN single point with density of states (16 atoms, 64 k-points, 512-point k-mesh for the density of states, spin-polarised): 37 s on 16 vCPUs (Intel Xeon).", "r²SCAN+SOC single point with density of states (16 atoms, 64 k-points, 512-point k-mesh for the density of states): 3.4 min on 16 vCPUs (Intel Xeon).", "Together these used 5.1 vCPU-hours."]}}